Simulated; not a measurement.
{"formula": "TiTeSe4", "space_group": "P2/m", "property": "orbital make-up of the electronic states", "method": {"name": "r²SCAN+rVV10, with Löwdin's projections of the states", "program": "our DFT code", "known_error": "In our tests on 61 crystals, our DFT code and VASP agreed within 0.05 eV on a centre and 1 point on a share nine times in ten, but another choice of orbitals often changes a share by 10 to 60% of itself, and typically moves a centre by 0.1 eV, or by 0.3 for an early metal's d and 0.7 for a metal's p."}, "notes": ["Our DFT code projects the states on free atoms' orbitals, made orthogonal by Löwdin's method, and our own script averages over energy, so counts and shares are approximate.", "A shell's centre is the mean energy of the middle 80% of its filled states, over all its element's atoms, and its marks are the means around their 10% and 90% points. Its count includes its share of the bonds, so a formally empty shell has one too.", "Energies are from the valence-band top, and states are counted down to −17 eV. A shell may have gaps between its marks, so its centre is a mean and needn't be a level. Weight in a distant band can pull a mark far out, and the centre too.", "The shares of the highest filled and the lowest empty state are means over any states that are degenerate with them. Those within 0.3 eV can differ, since a flatter band nearby can outweigh that state.", "The rest of the states lies in shells that aren't named, such as most elements' outer s, or in no orbital, as between the atoms. Most metals' empty p shells aren't projected on, so their neighbours' counts and shares take in part of that weight.", "These states are calculated without spin–orbit coupling, which would split Se 4p and Te 5p."], "caution": "The crystal's structure or ground state is in some doubt; see the notes after the results.", "values": {"filled_shells": {"Ti 3d": {"electrons_per_atom": 2.6, "centre_eV": -2.84, "lower_mark_eV": null, "upper_mark_eV": -1.1}, "Te 5s": {"electrons_per_atom": 1.9, "centre_eV": -12.07, "lower_mark_eV": -15.5, "upper_mark_eV": -3.8}, "Te 5p": {"electrons_per_atom": 3.2, "centre_eV": null, "lower_mark_eV": null, "upper_mark_eV": -3.2}, "Se 4p": {"electrons_per_atom": 4.5, "centre_eV": -3.0, "lower_mark_eV": -5.5, "upper_mark_eV": -1.2}}, "shares_within_0.3_eV_of_the_valence_band_top_percent": {"Se 4p": 71, "Te 5s": 12, "Ti 3d": 11, "Te 5p": 3, "the rest": 3}, "shares_within_0.3_eV_of_the_conduction_band_bottom_percent": {"Ti 3d": 80, "Te 5p": 10, "Se 4p": 7, "the rest": 3}, "shares_of_the_highest_filled_state_percent": {"Se 4p": 82, "Te 5s": 14, "the rest": 3}, "shares_of_the_lowest_empty_state_percent": {"Ti 3d": 74, "Te 5p": 22, "Se 4p": 1, "the rest": 2}}, "structure": {"cell": {"a": 6.051, "b": 3.739, "c": 6.671, "beta": 91.21}, "sites": [["Ti", "1a", 0, 0, 0], ["Te", "1f", 0, 0.5, 0.5], ["Se", "2m", 0.2588, 0, 0.3105], ["Se", "2n", 0.246, 0.5, 0.8522]], "relaxed_in": "r²SCAN+rVV10", "starting_structure": "a calculated one from the Alexandria database"}, "ground_state": {"method": "r²SCAN+rVV10", "program": "our DFT code", "energy_above_hull_meV_per_atom": 27, "magnetic_order": "none"}, "notes_on_the_results": {"notes": ["Part of Te 5p lies far down, among the s bands, which pull its lower mark down to −11.8 eV, and can pull its centre too, which comes out at −5.66 eV, so neither is given as a value.", "Part of Ti 3d lies far down, among the s bands, which pull its lower mark down to −7.2 eV, so that isn't given as a value.", "The remaining notes are on the crystal's structure and ground state.", "In r²SCAN+rVV10, a gap as narrow as this crystal's is often half the real one, or less."]}, "run_times": {"this_property": ["Our DFT code, r²SCAN+rVV10 single point with density of states (6 atoms, 200 k-points, 1,215-point k-mesh for the density of states): 17 s on 16 vCPUs (AMD EPYC)."]}}